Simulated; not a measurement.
{"formula": "Ca2Rh3As4", "space_group": "Fmmm", "property": "relaxed structure and formation energy", "method": {"name": "r²SCAN", "program": "dft", "known_error": "On compounds other than oxides and halides in our tests, it missed measured formation enthalpies by 0.06 eV per atom and volumes by 1.6% on average. Its competing phases and elements may have used any of our builds. Put on one zero, their energies agreed within 0.13 meV per atom in nine of ten, but about one magnetic run in fifty ended in another state."}, "notes": ["A learned potential took the relaxation's first steps, and DFT finished it. No distortion of lower symmetry was looked for, except any that an order of spins or orbitals brings, so the crystal may be unstable against one.", "The hull is built from a list of measured and predicted phases of these elements, in the same method. Most of those were relaxed by a learned potential and then loosely by DFT, which in a few left the potential's cell as it was.", "In our tests the cohesive energies of 22 transition metals missed by 0.4 eV per atom on average, and a compound carries its elements' errors in proportion.", "The states at the Fermi level are averaged over about 0.1 eV.", "A label such as Rh1 counts that element's sites, in the structure's order.", "The formation energy is relative to fcc Ca, fcc Rh and black As (not its usual form).", "Our list of phases has no other structure of this formula, so none was compared."], "caution": "Some of these results are doubtful; see the notes after them.", "values": {"formation_energy_eV_per_atom": -0.78, "energy_above_hull_meV_per_atom": 127, "cohesive_energy_eV_per_atom": 4.33, "band_gap_eV": 0.0, "states_at_fermi_level_per_eV_per_atom": 0.5, "unenhanced_sommerfeld_coefficient_mJ_per_K2_per_mol_of_atoms": 1.17, "density_g_per_cm3": 6.56, "volume_Å3_per_atom": 19.36, "magnetic_order": "ferromagnetic", "kind_of_order_is_decided_in_this_method": false, "net_moment_μB_per_formula_unit": 0.63, "dimensions_of_bonding": 3, "is_polar": false, "nearest_neighbours_Å": {"Rh–As": 2.44, "Ca–As": 3.11}, "neighbours": {"Ca": "8 As (2 at 3.11, 4 at 3.24 and 2 at 3.38 Å) and 6 Rh (2 at 3.30 and 4 at 3.34 Å)", "Rh1": "4 As at 2.44 Å and 4 Rh at 2.86 Å [RhAs₄ square, angles 82 to 98°]", "Rh2": "4 As at 2.48 Å and 4 Rh (2 at 2.81 and 2 at 2.86 Å)", "As": "3 Rh (1 at 2.44 and 2 at 2.48 Å) and 4 Ca (1 at 3.11, 2 at 3.24 and 1 at 3.38 Å)"}, "shortest_distances_of_other_pairs_Å": {"Ca–Ca": 3.44}, "lowest_mixture_of_other_formulas": [{"formula": "Ca5Rh19As12", "space_group": "P-62m", "share_of_atoms": 0.516, "formation_energy_eV_per_atom": -0.804, "structure_is_by_analogy": true}, {"formula": "CaAs", "space_group": "P-62m", "share_of_atoms": 0.301, "formation_energy_eV_per_atom": -1.288, "structure_is_from": "the Materials Project"}, {"formula": "RhAs2", "space_group": "P2_1/c", "share_of_atoms": 0.183, "formation_energy_eV_per_atom": -0.568, "structure_is_from": "the Materials Project"}], "energy_above_that_mixture_meV_per_atom": 127}, "structure": {"cell": {"a": 5.627, "b": 9.96, "c": 12.436}, "sites": [["Ca", "8i", 0, 0, 0.3617], ["Rh", "4a", 0, 0, 0], ["Rh", "8e", 0.25, 0.25, 0], ["As", "16m", 0, 0.1612, 0.1478]], "relaxed_in": "r²SCAN", "before_relaxation": {"source": "a calculated one from the Alexandria database", "space_group": "Fmmm", "cell": {"a": 5.654, "b": 9.997, "c": 12.398}, "sites": [["Ca", "8i", 0, 0, 0.3632], ["Rh", "4a", 0, 0, 0], ["Rh", "8e", 0.25, 0.25, 0], ["As", "16m", 0, 0.1623, 0.1514]]}}, "notes_on_the_results": {"notes": ["Through its 8 As, Ca shares faces with 2 Ca, edges with 8 Ca and 7 Rh, and corners with 10 Rh. Through its 4 As, Rh1 shares edges with 6 Ca and 4 Rh, and corners with 4 Ca. Through its 4 As, Rh2 shares edges with 4 Ca and 4 Rh, and corners with 8 Ca.", "The magnetic order is undecided, since the lowest states are too close to rank with confidence. DFT often gives a metal weak moments that the real one lacks, so this one's may not be real."]}, "run_times": {"relaxation_and_ground_state": ["The learned potential PET-MAD, first guess at the structure, which DFT may not use (9 atoms): 10 s on 4 vCPUs (AMD EPYC).", "r²SCAN single point, 5 runs (9 atoms): from 17 s (240 k-points, light settings) to 47 s (4×4×4 k-mesh, spin-polarised) on 4 vCPUs (Intel Xeon), summing to 2.5 min.", "r²SCAN single point, 6 runs (spin-polarised): from 15 s (18 atoms, 120 k-points, light settings) to 81 s (18 atoms, 128 k-points, light settings) on 16 vCPUs, summing to 4.2 min.", "r²SCAN relaxation, 2 runs (9 atoms, 240 k-points): 7 s (5 steps) and 16 s (spin-polarised, 6 steps) on 16 vCPUs (AMD EPYC).", "r²SCAN single point with band energies (9 atoms, 500 k-points, bands at 258 k-points, spin-polarised): 15 s on 16 vCPUs (AMD EPYC).", "Together these used 88 vCPU-minutes."]}}